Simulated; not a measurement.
{"formula": "Ba6SrZr(BO3)6", "space_group": "R-3", "property": "point defect", "of": {"defect": "Ba vacancy"}, "method": {"name": "r²SCAN supercell at one k-point, searched from several starting structures in PBEsol, corrected for its size, and set against HSE06's band edges", "program": "VASP 6.6.1, with our DFT code for the band edges and the permittivity, and pydefect 0.10.1 for the correction", "known_error": "This sort of defect wasn't checked systematically, but donors' levels deeper than 0.1 eV were 0.4 eV from measured ones on average, and anion vacancies' 0.6 eV, and localised holes were up to 0.8 eV too deep; formation energies were 0.5 eV off for Schottky and Frenkel pairs, nearly all in halides, and a like calculation of neutral oxygen vacancies was 0.8 eV off."}, "notes": ["Charges from +4 to −2 were calculated, in a supercell of 64 atoms whose images lie 9.9 Å apart. There, at one mean-value k-point, away from Γ, VASP relaxed 54 defect structures with PBEsol, and then, with r²SCAN, the best at each charge that the defect held. A relaxation stops, often at its first step in the second functional, once it is predicted to gain under 4 meV more in the first or 8 meV in the second, and that gain is counted. One that runs out of steps may have up to 50 meV left. The size correction (after Kumagai and Oba) uses a static permittivity of 11.6 to 12.1 by axis.", "The remaining notes are on the crystal's structure and ground state.", "The gap in r²SCAN is typically 20 to 30% too narrow, by our tests."], "caution": "Some of these results are doubtful; see the notes after them.", "structure": {"cell": {"a": 12.982, "c": 9.627}, "sites": [["Ba", "18f", 0.0371, 0.4678, 0.3092], ["Sr", "3a", 0, 0, 0], ["Zr", "3b", 0, 0, 0.5], ["B", "18f", 0.0596, 0.1925, 0.2433], ["O", "18f", 0.0092, 0.2575, 0.1995], ["O", "18f", 0.0377, 0.8692, 0.1605], ["O", "18f", 0.0423, 0.1517, 0.3822]], "relaxed_in": "r²SCAN", "starting_structure": "a calculated one from the Materials Cloud three-dimensional crystals database, as copied in the data set Massive Atomic Diversity"}, "values": {"host_band_gap_eV": 5.88, "stable_charges": [0, -1, -2], "further_charges_may_be_stable": true, "transition_levels": [{"charges": "0/-1", "above_valence_band_eV": null, "below_conduction_band_eV": null}, {"charges": "-1/-2", "above_valence_band_eV": 1.9, "below_conduction_band_eV": 3.98, "kind": "hole localised at the defect"}], "formation_energy_with_fermi_level_at_valence_band_top_eV": {"0": 4.15, "-1": 4.33, "-2": 6.23}, "formation_energy_with_fermi_level_in_mid_gap_eV": 0.35, "growth_for_these_energies": {"favours_the_defect": "most", "chemical_potentials_from_elements_at_0_K_eV": {"Ba": -5.59}, "in_equilibrium_with": ["O₂ gas at 1000 K and 1 bar", "solid Sr₃(BO₃)₂ from the Materials Project", "solid BaZr(BO₃)₂ from the Materials Project", "solid Ba₂SrB₆O₁₂ (structure by analogy)"]}, "opposite_growth": {"chemical_potentials_from_elements_at_0_K_eV": {"Ba": -1.7}, "in_equilibrium_with": ["solid ZrB₂ from the Materials Project", "solid Ba₃(BO₃)₂ from our own calculations", "solid BaZrO₃ from the Materials Project", "solid Ba₂Sr(BO₃)₂ from OQMD"], "adds_to_formation_energy_eV": 3.89}, "unpaired_electrons": {"0": 0, "-1": 1, "-2": 0}, "capture_of_a_carrier": {"charge_before": -1, "captures": "electron", "zero_phonon_line_eV": 3.98, "relaxation_energy_eV": 1.2, "mean_phonon_energy_meV": 84, "huang_rhys_factor": 14.3, "classical_barrier_to_nonradiative_capture_eV": 1.62, "emission_peak_if_radiative_eV": 2.78, "emission_width_at_300_K_eV": 0.78}}, "ground_state": {"method": "r²SCAN", "program": "our DFT code", "energy_above_hull_meV_per_atom": 0, "magnetic_order": "none"}, "notes_on_the_results": {"notes": ["Aligned by the mean electrostatic potential, HSE06's valence-band top lies 0.82 eV below r²SCAN's, and its conduction-band bottom 0.39 eV above r²SCAN's, whose gap is 4.66 eV with the supercell's settings. Unless it is said below, a deep level stays put while those edges move, so its depth changes by that edge's shift.", "The level (0/−1) isn't settled, since if the localised hole comes out too deep, it comes out too near the valence band. The crossing (0/−2) doesn't depend on that, and lies 1.04 eV above the valence-band top. At the level (−1/−2) the hole is localised on a single O (one with 1 B, 1 Ba and 1 Sr neighbours). Its energy is taken from the orbital that it empties, in the distorted cell with that orbital filled, since r²SCAN would spread it out, and moves with the valence-band top from r²SCAN to HSE06.", "At a charge of −2, its 9 nearest O (at first 2.62 to 3.06 Å away) move by up to 0.4 Å outwards, and its 2 nearest B (at first 3.13 Å away) move about 0.05 Å outwards. At a charge of 0, one O atom nearby moves 1.9 Å towards the site, and then has 1 B at 1.47 Å and 1 O at 1.48 Å. At a charge of −1 the defect has the localised hole. 67% of its orbital is on one O, with 22% on another O nearby. The first O's bond to B, of 1.35 Å, lengthens by 0.02 Å, its bond to Sr, of 2.43 Å, lengthens by 0.17 Å, and its bond to Ba, of 2.72 Å, lengthens by 0.21 Å. The O moves 0.19 Å relative to those neighbours.", "At a charge of −1 the defect can capture an electron from the conduction-band bottom, which frees 3.98 eV. The atoms then move, by 3.1 amu^½ Å in mass-weighted distance, and give 1.20 eV to phonons, so the emission peaks at 2.78 eV. Of that relaxation, 0.45 eV is the correction for the cell's size, mostly for the ions' polarisation beyond it. The motion and its forces are only those within the cell. By the forces that set off that motion, the phonons' mean energy is 84 meV, and so the Huang–Rhys factor is 14. That makes the band 0.75 eV wide at half its height in the cold, and 0.78 eV at 300 K. The two states' parabolas cross 1.6 eV up, which is the classical barrier to capture without light. Any error in HSE06's gap passes into these energies. Stiff modes rule the phonons' mean energy, so the Huang–Rhys factor is a lower bound. The electron is taken from its band's edge, though by this method it first traps itself in this crystal, by 1.08 eV, which would lower the zero-phonon line by as much. In our tests in GaN, this method's emission peaks were 0.15 to 0.9 eV too low.", "At a charge of +4, +2 and 0 at least one starting structure didn't settle, or rearranged the whole cell, and is left out. At a charge of 0 or above, the vacancy's holes can bond the anions around it in many ways. So further starting structures brought those anions together, or moved one towards the empty site. The most promising new structures, if any, were also relaxed in r²SCAN, and count where it finds them clearly lower. A still lower one isn't ruled out. At a charge of +1, r²SCAN's own state would be stable. It is left out, since this method can't put a further hole's energy on the same footing as the trapped first one's, so the defect may well turn positive.", "These further numbers aren't settled. A state at a charge of +1 isn't counted, since this method can't put a further, loosely held hole on the same footing as the trapped first one. If it is counted, then by r²SCAN's own states, at +2, +1, 0, −1 and −2, without the trapped one, (+1/−1) lies 0.83 eV above the valence-band top.", "By this method a hole also traps itself in the perfect crystal, by 0.92 eV, so no more than the rest of its depth binds it to the defect.", "These numbers aren't settled, and are only for information. Counted from the valence-band top, the runs put the level (0/−1) at 0.18 eV.", "O₂ is taken as no richer than at 1000 K and 1 bar, and all else is at 0 K. With the Fermi level less than 2.76 eV below the conduction-band bottom its energy is below zero, so it would form until it had pushed the Fermi level back.", "Only the nearest neighbours are listed, so longer bonds may be left out. HSE06 often makes so wide a gap too narrow, by a few tenths of an eV or, in the widest, by over 2 eV, so levels may lie further from one edge or both than is given, and one just inside the true gap may be missed. The edges' error also passes into the formation energies of charged states, and of those with a shallow or localised carrier."]}, "run_times": {"this_property": ["Our DFT code, r²SCAN single point (32 atoms, 3×3×3 k-mesh): 8 s on 4 vCPUs (AMD EPYC).", "Our DFT code, HSE06 single point with band energies (32 atoms, 3×3×3 k-mesh, bands at 2 k-points): 2.4 min on 16 vCPUs (AMD EPYC).", "Our DFT code, r²SCAN single point with band energies (32 atoms, 54 k-points, bands at 4 k-points): 21 s on 4 vCPUs (Intel Xeon 6975P-C).", "Our DFT code, r²SCAN DFPT Γ-point phonons, permittivity and Born charges with their ground state (32 atoms, 3×3×3 k-mesh, further k-points of its own for the field's response): 65 s on 16 vCPUs (AMD EPYC).", "pydefect, finite-size charge corrections, 49 runs: 2 to 7 s each on 4 vCPUs (AMD EPYC), summing to 2.2 min.", "Its runs, timed or not, include those on the perfect crystal, and any on an element, but not those behind its hull of competing phases."]}}